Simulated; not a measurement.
{"formula": "MnSn4Te5", "space_group": "I4", "property": "surface energy and band edges", "of": {"face": "(1 3 0)", "terminations": ["half a plane of Te, with Te at 2.77 Å beneath it as cut", "half a plane of Te, with MnSn4Te3 at 0.17 Å beneath it as cut"]}, "method": {"name": "r²SCAN+rVV10 on a slab", "program": "dft"}, "notes": ["The cut leaves half of one plane on each side, and a face that ends in a whole plane can have very different values.", "The cut breaks 10.7 Sn–Te (3.10 to 3.27 Å) and 1.5 Mn–Te (2.95 Å) bonds per nm², for the two new faces together.", "The slab's two sides differ, so its energy and stress are their means, and any pair of numbers is in the order of the terminations.", "The slab is bare and stoichiometric. A learned potential (PET-OMat) chose its cut.", "The values leave out spin–orbit coupling.", "The remaining notes are on the crystal's structure and ground state.", "r²SCAN+rVV10 can choose the wrong magnetic order, or give one to a crystal that really has none."], "caution": "Some of these results are doubtful; see the notes after them.", "structure": {"cell": {"a": 9.836, "c": 6.28}, "sites": [["Mn", "2a", 0, 0, 0], ["Sn", "8c", 0.0987, 0.299, 0.5208], ["Te", "2a", 0, 0, 0.5327], ["Te", "8c", 0.0948, 0.2834, 0.0279]], "relaxed_in": "r²SCAN+rVV10", "starting_structure": "a calculated one from the Alexandria database", "slab": {"atoms": 120, "thickness_A": 18.7, "surface_cell": {"a": 12.56, "b": 15.87, "gamma": 101.4}}}, "values": {"mean_surface_energy_J_per_m2": null, "ionisation_energy_eV": null, "electron_affinity_eV": null}, "ground_state": {"method": "r²SCAN+rVV10", "program": "dft", "energy_above_hull_meV_per_atom": 30, "magnetic_order": "antiferromagnetic"}, "notes_on_the_results": {"notes": ["As cut, the slab seems to have an electric field inside, from a polar cut or from charge that passes between its sides, and it wasn't relaxed. Another termination of this face needn't have one. Such a field tilts a slab's levels, and makes its energy depend on its thickness. So its figures are unreliable, and none is given as a value.", "The remaining notes are on the crystal's structure and ground state.", "The ground state's band edges weren't searched for again with spin–orbit coupling, so its gap with that may be too wide.", "Calculated moments can open a gap as narrow as this crystal's in one that is really a metal, as r²SCAN's do in TaSe₂, though a real gap may also be wider."], "on_the_method": {"known_error": "None applies, since it gives no value."}}, "run_times": {"this_property": ["The learned potential PET-OMat, first guess at the structure, which DFT may not use (20 atoms): 7 s on 4 vCPUs (AMD EPYC).", "The learned potential PET-OMat, screening and relaxations of candidate slabs, 5 runs: from 38 s (at most 96 atoms, 1 face) to 4.5 min (at most 96 atoms, 12 faces) on 16 vCPUs, summing to 10 min.", "r²SCAN+rVV10 single point, 32 runs (spin-polarised): from 36 s (20 atoms, 4×4×4 k-mesh) to 14 min (100 atoms, 9 k-points, cell with vacuum) on 16 vCPUs (Intel Xeon), summing to 2.4 h.", "r²SCAN+rVV10 single point, 2 runs (120 atoms, spin-polarised, cell with vacuum): 18 min (6 k-points) and 88 min (20 k-points) on 32 vCPUs (Intel Xeon).", "r²SCAN+rVV10 relaxation in a fixed cell, 12 runs (spin-polarised, cell with vacuum): from 87 s (40 atoms, 6 k-points, 5 steps) to 10 min (100 atoms, 4 k-points, 5 steps) on 16 vCPUs (Intel Xeon), summing to 51 min.", "r²SCAN+rVV10 single point with band energies, 8 runs (spin-polarised): from 14 s (20 atoms, 18 k-points, bands at 1 k-point) to 33 min (120 atoms, 6 k-points, bands at 14 k-points, cell with vacuum) on 16 vCPUs (Intel Xeon), summing to 2.0 h.", "HSE06 single point with band energies (20 atoms, 18 k-points, bands at 12 k-points, spin-polarised): 2.1 min on 32 vCPUs (Intel Xeon).", "PBEsol+U single point (20 atoms, 6 k-points, spin-polarised): 20 s on 4 vCPUs (AMD EPYC).", "HSE06 single point (20 atoms, 18 k-points, spin-polarised): 8.7 min on 32 vCPUs (AMD EPYC).", "HSE06 single point with band energies, 2 runs (20 atoms, 18 k-points, spin-polarised): 5.0 min (bands at 14 k-points) and 5.0 min (bands at 15 k-points) on 32 vCPUs (AMD EPYC).", "HSE06 single point, 5 runs (spin-polarised, cell with vacuum): from 14 min to 25 min (both of those: 60 atoms, 4 k-points) on 16 vCPUs (Intel Xeon), summing to 95 min.", "Together these used 180 vCPU-hours.", "These runs were for 9 cuts of its faces together."]}}